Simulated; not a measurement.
{"formula": "BAs", "space_group": "F-43m", "property": "point defect", "of": {"defect": "B on As's site"}, "method": {"name": "HSE06 supercell at one k-point, with the atoms relaxed from where r²SCAN left them after a search in PBEsol, and corrected for its size, with r²SCAN's changes of energy in a larger supercell of 128 atoms", "program": "VASP 6.6.1, with our DFT code for the band gap and the permittivities, our DFT code for the step to the valence-band top, and pydefect 0.10.1 for the correction", "known_error": "This sort of defect wasn't checked systematically, but donors' levels deeper than 0.1 eV were 0.3 eV from measured ones on average, and anion vacancies' 0.5 eV; those tests had no larger supercell and no relaxation in the hybrid. Any check of this hybrid's levels against measurement, here or in the notes, used r²SCAN's step from the supercell's highest filled level to the valence-band top. None was repeated with the hybrid's own step, which is used here. That step is calculated in our DFT code, and is taken to be the same in VASP."}, "notes": ["Charges from 0 to −2 were calculated, in a supercell of 54 atoms whose images lie 10.1 Å apart. There, at one mean-value k-point, away from Γ, VASP relaxed six defect structures with PBEsol, and then, with r²SCAN, the best at each charge that the defect held. A relaxation stops, often at its first step in the second functional, once it is predicted to gain under 4 meV more in the first or 8 meV in the second, and that gain is counted. One that runs out of steps may have up to 50 meV left. The size correction (after Kumagai and Oba) uses a static permittivity of 9.4.", "Only the nearest neighbours are listed, so longer bonds may be left out.", "The remaining notes are on the crystal's structure and ground state.", "The gap in r²SCAN is typically 20 to 30% too narrow, by our tests."], "caution": "Some of these results are doubtful; see the notes after them.", "structure": {"cell": {"a": 4.784}, "sites": [["B", "4a", 0, 0, 0], ["As", "4c", 0.25, 0.25, 0.25]], "relaxed_in": "r²SCAN", "starting_structure": "a measured one from the Crystallography Open Database"}, "values": {"host_band_gap_eV": 1.83, "stable_charges": [0, -1, -2], "further_charges_may_be_stable": true, "transition_levels": [{"charges": "0/-1", "above_valence_band_eV": null, "below_conduction_band_eV": null}, {"charges": "-1/-2", "above_valence_band_eV": null, "below_conduction_band_eV": null}]}, "ground_state": {"method": "r²SCAN", "program": "our DFT code", "energy_above_hull_meV_per_atom": 19, "magnetic_order": "none"}, "notes_on_the_results": {"notes": ["VASP then relaxed the perfect cell and three of the defect's structures in HSE06, on the same lattice. The perfect cell's atoms hardly moved. The valence-band top is the perfect cell's highest level, moved by HSE06's own step from its k-point to the true top, and the gap of 1.8 eV is HSE06's by our DFT code. The step from the perfect cell's highest filled level to the valence-band top is 0.38 eV, by two HSE06 runs in our DFT code on r²SCAN's structures: the perfect supercell at its one k-point, and the crystal's own cell on a k-mesh. Having only one k-point shifts that level, usually downwards through the exact exchange, and counting the step from it cancels that error.", "A carrier is widely spread in the hybrid. In so small a cell its exchange with itself and the size correction then make its level too deep, so that isn't settled. In our tests such acceptors came out 0.15 to 0.35 eV deeper than measured.", "With r²SCAN, VASP also relaxed the states that are stable or nearly so in a larger supercell, of 128 atoms whose images lie 13.5 Å apart, and corrected them likewise. That changed their energies by +0.07 eV at 0, +0.03 eV at −1 and −0.04 eV at −2. HSE06 wasn't run in that cell, and its energies at those charges are given the same changes.", "As the Fermi level rises through the gap, the defect's charge goes from 0 to −1, then −2. (0/−1) isn't settled, and came out 0.40 eV above the valence-band top and 1.43 eV below the conduction-band bottom. (−1/−2) isn't settled, and came out 0.68 eV above the valence-band top and 1.15 eV below the conduction-band bottom. No positive state was found to be stable in the gap.", "Counting from the valence-band top, the study from r²SCAN's energies, in the same gap, has (0/−1) at 0.28 eV; (−1/−2) at 0.55 eV.", "At a charge of −2, it has 4 B at 1.82 Å, where As had 4 B at 2.07 Å. At a charge of −1, with one unpaired electron and 41% of the atoms' spin on four B and two As, it has 4 B at 1.81 to 1.86 Å, where As had 4 B at 2.07 Å. At a charge of 0, it has 4 B at 1.78 to 1.91 Å, where As had 4 B at 2.07 Å.", "The defect's own relaxation in HSE06 gained 0.02 eV at 0, 0.02 eV at −1 and 0.00 eV at −2. At a charge of 0 and −1 a carrier has a wide orbital, which in so small a cell gains up to 0.18 eV too much by exchange with itself, so it may be bound that much less.", "The following capture's numbers are only for information, and aren't settled, since its level isn't. At a charge of −1 the defect can capture an electron from the conduction-band bottom, which frees 1.15 eV. The atoms then move, by 0.5 amu^½ Å in mass-weighted distance, and give 0.11 eV to phonons, so the emission peaks at 1.04 eV. By the forces that set off that motion, the phonons' mean energy is 83 meV, and so the Huang–Rhys factor is 1.3. That makes the band 0.22 eV wide at half its height in the cold, and 0.23 eV at 300 K. The two states' parabolas cross 2.5 eV up, which is the classical barrier to capture without light. Any error in HSE06's gap passes into these energies.", "No run was made at a positive charge, since the search stops where PBEsol shows no level of the defect's own for more holes, so such a state isn't ruled out."]}, "run_times": {"this_property": ["Our DFT code, r²SCAN single point (2 atoms, 7×7×7 k-mesh): 3 s on 4 vCPUs (AMD EPYC).", "Our DFT code, HSE06 single point with band energies (2 atoms, 8×8×8 k-mesh, bands at 2 k-points): 8 s on 16 vCPUs (AMD EPYC).", "Our DFT code, r²SCAN single point with band energies (2 atoms, 9×9×9 k-mesh, bands at 4 k-points): 4 s on 4 vCPUs (AMD EPYC).", "Our DFT code, r²SCAN DFPT Γ-point phonons, permittivity and Born charges with their ground state (2 atoms, 7×7×7 k-mesh, 7×7×7 k-mesh for the density and further k-points of its own for the field's response): 9 s on 4 vCPUs (AMD EPYC).", "pydefect, finite-size charge corrections, 11 runs: 2 to 3 s each on 4 vCPUs, summing to 26 s.", "Our DFT code, HSE06 single point of the perfect supercell for the step to the valence-band top (54 atoms, 1 k-point): 2.2 min on 16 vCPUs (Intel Xeon).", "Our DFT code, HSE06 single point with band edges for the step to the valence-band top (2 atoms, 891 k-points): 61 s on 16 vCPUs (Intel Xeon).", "Its runs, timed or not, include those on the perfect crystal, and the semilocal search for the defect's structures."]}}